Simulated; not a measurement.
{"material": "amorphous Si₉₀H₁₀ at 2.313 g/cm³", "family": "covalent amorphous films", "design": {"base": "Si", "second": "H", "second_percent": 10, "third": null, "third_percent": 0, "fourth": null, "fourth_percent": 0, "packing": 101}, "nominal_atomic_percent": {"H": 10.0, "Si": 90.0}, "method": "One cell of this glass, which learned potentials quenched from the melt and DFT then relaxed. One cell's values scatter about the glass's. Springs hindered gas molecules from forming while it was hot, and where there is Si they also hinder any O from bonding to C or H. The density is an input. So fast a quench leaves far more dangling bonds than a real film has, and the composition may really crystallise or unmix. VASP then calculated the cells in r²SCAN+rVV10 at one k-point, without spin. A cell counts as relaxed if no force is over 0.15 eV/Å. A learned potential proposes how the ions follow a strain or a field, and directions in which it slides are pinned. That can leave one cell's modulus a fifth too high. The moduli are Voigt's averages, an upper bound. Neighbours are counted within 0.4 Å of the sum of their covalent radii but not across four-membered rings, and their means are over the atoms other than hydrogen. The mean bond length averages each kind of bond's median, and leaves out bonds to hydrogen. The formation energy is from the elements' crystals and molecules, whose runs had their own cutoff and k-meshes, with no correction. The electrons' responses are plain r²SCAN's. The spectrum is of independent electrons on a finer mesh, with the empty bands raised by HSE06's shift. The index is at 633 nm, from ε∞ in a finite field, with that spectrum's dispersion. A defect's absorption can pull a cell's index below √ε∞.", "check_against_measurements": {"summary": "Against measurements on deposited films, at their measured densities, this method's mean error, and its root-mean-square error in a change, were: Young's modulus 15% high and 31% (9 cases, and 4 with no value); index 31% high and 76% (10 cases, and 7 with no value); dielectric constant κ 4% low and 23% (13 cases, and 1 with no value). Over amorphous materials of all sorts, they were 1% high and 2% for 50 bond lengths, and 1% high and 13% for 53 coordination numbers. The index did no better than predicting no change. No formation energy or thermal conductivity was compared.", "properties": {"Young's modulus": {"bar": "missed, with an error in a change of 31%, against a bar of 22% and 143% for predicting no change", "least_change_taken_as_resolved": "37%"}, "dielectric constant κ": {"bar": "missed, with an error in a change of 23%, against a bar of 15% and 40% for predicting no change", "least_change_taken_as_resolved": "27%"}, "mean bond length": {"bar": "missed, with an error in a change of 2.7% among films, against a bar of 2% and 22% for predicting no change", "least_change_taken_as_resolved": "4%"}, "mean coordination number": {"bar": "missed, with an error in a change of 13% (15% among films), against a bar of 10% and 69% for predicting no change", "least_change_taken_as_resolved": "17%"}}, "failed": {"refractive index": "an error in a change of 76%, against a bar of 3.5% and 18% for predicting no change"}}, "doubts": ["Its gap in r²SCAN is under 0.25 eV on the spectrum's finer mesh, and defect levels often inflate such a cell's ε∞, which here is 14.5."], "atoms_in_the_cell": {"H": 10, "Si": 95}, "density_g_per_cm3": 2.313, "youngs_modulus_gpa": 112.112, "mean_coordination": 4.0, "mean_bond_length_angstrom": 2.342, "formation_energy_ev_per_atom": 0.24, "pressure_gpa": 2.372, "bulk_modulus_gpa": 77.079, "shear_modulus_gpa": 44.575, "electronic_dielectric_constant": 14.457, "hse06_gap_between_levels_at_gamma_ev": 0.611, "failures": [], "structure_from_the_learned_potential": {"cubic_cell_side_angstrom": 12.435, "positions_angstrom": {"H": [[6.837, 9.404, 3.112], [7.161, 3.962, 9.093], [6.671, 11.461, 5.68], [6.42, 2.021, 10.273], [7.176, 0.943, 4.137], [2.042, 4.113, 9.099], [5.166, 1.739, 8.011], [7.366, 1.152, 6.853], [8.257, 9.299, 4.697], [8.332, 7.708, 2.972]], "Si": [[3.978, 8.728, 1.024], [8.471, 9.06, 6.148], [11.042, 8.433, 12.121], [10.453, 7.808, 5.991], [7.595, 6.449, 2.684], [10.984, 3.313, 9.157], [9.597, 11.081, 6.66], [12.077, 2.802, 11.164], [8.102, 12.03, 11.672], [5.296, 9.48, 11.698], [0.554, 8.335, 10.936], [4.293, 11.956, 3.614], [8.768, 0.767, 7.174], [11.227, 10.42, 0.975], [4.575, 4.172, 0.337], [7.777, 1.713, 10.8], [2.305, 0.734, 4.002], [8.631, 10.464, 9.853], [1.999, 11.641, 11.903], [0.802, 11.49, 4.787], [2.618, 1.539, 9.457], [10.26, 5.595, 6.517], [11.18, 6.08, 0.333], [0.516, 10.105, 8.295], [12.325, 4.733, 5.804], [3.662, 11.89, 9.286], [10.692, 2.026, 0.4], [0.784, 0.839, 10.673], [9.121, 5.366, 11.872], [3.016, 2.26, 5.701], [10.869, 11.265, 4.635], [8.726, 3.126, 12.348], [6.476, 3.885, 5.971], [5.377, 12.202, 5.652], [3.455, 2.531, 11.509], [1.571, 11.633, 6.925], [7.353, 8.689, 0.083], [8.809, 4.061, 5.559], [10.576, 5.555, 8.798], [3.194, 4.338, 4.711], [7.321, 11.978, 1.451], [3.546, 6.591, 10.784], [10.27, 0.928, 3.961], [1.16, 1.074, 2.004], [5.233, 1.931, 6.529], [11.605, 2.103, 2.541], [8.729, 6.41, 9.834], [5.583, 2.889, 2.023], [4.076, 0.389, 12.199], [2.162, 7.574, 0.019], [5.22, 9.436, 8.048], [0.957, 11.144, 1.477], [5.224, 0.542, 1.774], [11.101, 0.115, 9.994], [12.233, 4.125, 3.52], [0.052, 8.069, 7.278], [7.272, 6.42, 0.396], [12.071, 2.799, 7.131], [11.008, 7.77, 3.692], [9.01, 8.488, 10.917], [0.118, 6.764, 9.231], [5.485, 6.321, 3.406], [10.113, 9.812, 2.911], [7.843, 9.828, 2.1], [1.672, 9.895, 3.381], [5.333, 4.107, 3.98], [8.192, 0.999, 3.032], [4.188, 6.396, 1.535], [1.921, 3.039, 0.787], [4.014, 8.668, 9.9], [6.699, 11.171, 8.733], [0.908, 7.751, 3.737], [4.735, 7.979, 4.802], [10.818, 5.702, 2.623], [1.948, 4.342, 2.746], [3.874, 11.108, 7.098], [1.267, 6.72, 5.874], [5.615, 5.62, 11.343], [10.133, 2.142, 5.906], [6.686, 5.369, 9.266], [1.915, 6.511, 2.053], [0.648, 4.688, 11.989], [3.947, 9.644, 3.245], [6.323, 8.048, 6.543], [1.778, 5.303, 9.972], [9.435, 1.604, 9.214], [2.058, 10.046, 10.116], [10.72, 10.738, 8.67], [10.363, 12.23, 12.191], [8.852, 4.676, 3.304], [5.68, 5.826, 7.15], [5.476, 11.609, 10.747], [3.535, 6.296, 6.005], [7.874, 3.037, 2.022], [1.59, 1.541, 7.362]]}}, "structure_relaxed_by_dft": {"cubic_cell_side_angstrom": 12.435, "positions_angstrom": {"H": [[6.804, 9.355, 3.123], [7.226, 3.946, 9.083], [6.646, 11.44, 5.679], [6.394, 2.068, 10.304], [7.125, 0.98, 4.119], [2.071, 4.143, 9.1], [5.122, 1.807, 8.031], [7.409, 1.137, 6.765], [8.277, 9.32, 4.664], [8.364, 7.684, 3.004]], "Si": [[3.996, 8.736, 1.055], [8.475, 9.068, 6.124], [11.035, 8.467, 12.09], [10.45, 7.815, 5.985], [7.605, 6.433, 2.715], [10.971, 3.325, 9.151], [9.619, 11.074, 6.647], [12.071, 2.802, 11.142], [8.09, 12.035, 11.68], [5.332, 9.474, 11.762], [0.554, 8.32, 10.913], [4.275, 11.94, 3.631], [8.778, 0.744, 7.185], [11.204, 10.428, 0.982], [4.65, 4.189, 0.318], [7.756, 1.721, 10.802], [2.283, 0.719, 4.003], [8.61, 10.501, 9.847], [1.984, 11.644, 11.922], [0.773, 11.472, 4.798], [2.64, 1.574, 9.488], [10.271, 5.594, 6.511], [11.185, 6.088, 0.297], [0.525, 10.103, 8.33], [12.331, 4.73, 5.772], [3.722, 11.922, 9.274], [10.675, 2.041, 0.377], [0.786, 0.84, 10.656], [9.114, 5.388, 11.843], [3.003, 2.264, 5.69], [10.852, 11.256, 4.617], [8.711, 3.148, 12.335], [6.485, 3.877, 5.949], [5.358, 12.201, 5.682], [3.48, 2.533, 11.557], [1.53, 11.64, 6.941], [7.395, 8.695, 0.108], [8.824, 4.04, 5.578], [10.577, 5.572, 8.807], [3.188, 4.345, 4.703], [7.299, 11.96, 1.457], [3.579, 6.597, 10.781], [10.238, 0.928, 3.968], [1.104, 1.06, 2.028], [5.214, 1.94, 6.54], [11.548, 2.104, 2.532], [8.727, 6.444, 9.81], [5.571, 2.877, 2.026], [4.082, 0.378, 12.202], [2.201, 7.608, 0.012], [5.214, 9.431, 8.04], [0.943, 11.127, 1.496], [5.206, 0.528, 1.789], [11.104, 0.113, 9.987], [12.234, 4.111, 3.493], [0.056, 8.093, 7.244], [7.31, 6.432, 0.429], [12.082, 2.819, 7.132], [11.014, 7.759, 3.686], [8.999, 8.518, 10.891], [0.126, 6.773, 9.188], [5.474, 6.323, 3.384], [10.093, 9.804, 2.914], [7.825, 9.816, 2.133], [1.677, 9.874, 3.398], [5.328, 4.107, 3.964], [8.161, 1.007, 3.027], [4.164, 6.387, 1.519], [1.863, 2.967, 0.785], [4.088, 8.665, 9.932], [6.627, 11.212, 8.732], [0.918, 7.725, 3.713], [4.745, 7.954, 4.82], [10.819, 5.695, 2.599], [1.954, 4.317, 2.718], [3.835, 11.088, 7.095], [1.271, 6.714, 5.858], [5.668, 5.64, 11.333], [10.153, 2.118, 5.929], [6.721, 5.347, 9.255], [1.893, 6.482, 2.015], [0.625, 4.673, 11.984], [3.957, 9.627, 3.281], [6.344, 8.044, 6.539], [1.781, 5.32, 9.982], [9.421, 1.612, 9.217], [2.143, 10.049, 10.135], [10.714, 10.735, 8.671], [10.353, 12.226, 12.192], [8.862, 4.653, 3.318], [5.707, 5.818, 7.154], [5.492, 11.57, 10.8], [3.548, 6.284, 6.034], [7.862, 3.048, 2.012], [1.595, 1.565, 7.39]]}}, "run_times": ["melt and quenches on learned NEPs in LAMMPS, and an anneal on PET-MAD-S 1.6, 6 runs (105 to 111 atoms): 2,386 to 4,616 s each on 4 vCPUs (AMD EPYC, Intel Xeon).", "r²SCAN+rVV10 relaxation in VASP, 6 runs (105 to 111 atoms): 187 to 644 s each on 16 vCPUs (AMD EPYC, Intel Xeon).", "r²SCAN response to a field in VASP, with no result: 55 s on 16 vCPUs (AMD EPYC).", "r²SCAN+rVV10 elastic constants in VASP, 6 runs (105 to 111 atoms): 444 to 885 s each on 16 vCPUs (AMD EPYC, Intel Xeon).", "HSE06 levels in VASP, 4 runs (105 to 111 atoms): 54 to 102 s each on 16 vCPUs (AMD EPYC, Intel Xeon).", "r²SCAN optical spectrum in VASP, 4 runs (105 to 111 atoms): 185 to 271 s each on 16 vCPUs (AMD EPYC, Intel Xeon).", "r²SCAN response to a field in VASP, 3 runs (105 to 111 atoms): 607 to 800 s each on 16 vCPUs (Intel Xeon).", "r²SCAN+rVV10 force constants in VASP, 3 runs (105 to 111 atoms): 320 to 567 s each on 16 vCPUs (AMD EPYC, Intel Xeon)."]}